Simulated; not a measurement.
{"formula": "Tb3CuSnS7", "space_group": "P6_3", "property": "point defect", "of": {"defect": "F on S's site", "site": ["S", "6c", 0.1152, 0.2604, 0.5802]}, "method": {"name": "r²SCAN supercell at one k-point, searched from several starting structures in PBEsol, corrected for its size, and set against HSE06's band edges", "program": "VASP 6.6.1, with our DFT code for the band edges and the permittivity, and pydefect 0.10.1 for the correction"}, "notes": ["Charges from +1 to −1 were calculated, in a supercell of 48 atoms whose images lie 9.8 Å apart. There, at one mean-value k-point, away from Γ, VASP relaxed twelve defect structures with PBEsol, and then, with r²SCAN, the best at each charge that the defect held. A relaxation stops, often at its first step in the second functional, once it is predicted to gain under 4 meV more in the first or 8 meV in the second, and that gain is counted. One that runs out of steps may have up to 50 meV left. The size correction (after Kumagai and Oba) uses a static permittivity of 14.5 to 15.6 by axis. Of three sites it is on the one that is lowest at a charge of +1, by 0.19 and 0.77 eV in PBEsol. Its other charges were started only there, and on another site its levels may differ.", "F₂ is taken as no richer than at 1000 K and 1 bar, and all else is at 0 K.", "The remaining notes are on the crystal's structure and ground state.", "Tb is calculated as trivalent, with its 4f electrons held in the core, so their moment and levels are left out. Its PAW file is pslibrary's, regenerated with an added f projector that was set by agreement with VASP.", "r²SCAN puts Cu's and Ag's filled d levels too high, so such a compound's gap is typically 0.6 to 1.1 eV too narrow, and can close.", "The ground state's values with spin–orbit coupling are our DFT code's without it, plus the changes that VASP finds in r²SCAN, since our DFT code can't add it with our PAW files that hold 4f electrons in the core."], "caution": "Some of these results are doubtful; see the notes after them.", "structure": {"cell": {"a": 9.756, "c": 6.251}, "sites": [["Tb", "6c", 0.1522, 0.3601, 0], ["Cu", "2a", 0, 0, 0.1122], ["Sn", "2b", "1/3", "2/3", 0.4342], ["S", "2b", "1/3", "2/3", 0.815], ["S", "6c", 0.0829, 0.5615, 0.2555], ["S", "6c", 0.1152, 0.2604, 0.5802]], "relaxed_in": "r²SCAN", "starting_structure": "a calculated one from the Materials Project"}, "values": {"host_band_gap_eV": 2.56, "stable_charges": null, "transition_levels": [{"charges": "+1/0", "above_valence_band_eV": null, "below_conduction_band_eV": null}, {"charges": "0/-1", "above_valence_band_eV": null, "below_conduction_band_eV": null}], "formation_energy_with_fermi_level_at_valence_band_top_eV": {"+1": 0.29, "0": null, "-1": 4.29}, "formation_energy_with_fermi_level_in_mid_gap_eV": null, "growth_for_these_energies": {"favours_the_defect": "most", "chemical_potentials_from_elements_at_0_K_eV": {"F": -4.37, "S": -0.49}, "in_equilibrium_with": ["solid SnS₂ from the Materials Project", "solid Sn₂S₃ from the Materials Project", "solid Tb₂S₃ from the Materials Project", "solid TbSF from the Materials Project"]}, "unpaired_electrons": {"+1": 0, "0": 1, "-1": 0}}, "ground_state": {"method": "r²SCAN", "program": "our DFT code", "energy_above_hull_meV_per_atom": 1, "magnetic_order_without_4f_moments": "none"}, "notes_on_the_results": {"notes": ["Aligned by the mean electrostatic potential, HSE06's valence-band top lies 0.52 eV below r²SCAN's, and its conduction-band bottom 0.17 eV above r²SCAN's, whose gap is 1.88 eV with the supercell's settings. These values leave out spin–orbit coupling, which hardly changes the ground state's gap. The 4f electrons of Tb are held in the core, so any band edge, level or trapping that they would bring is left out. Unless it is said below, a deep level stays put while those edges move, so its depth changes by that edge's shift.", "The charges' crossing (+1/−1) lies 2.00 eV above the valence-band top.", "At a charge of +1, it has 2 Tb at 2.22 Å, where S had 1 Cu at 2.21 Å and 3 Tb at 2.73 to 2.82 Å (of which 1 Tb is now 3.87 Å away and 1 Cu is now 3.34 Å away), and lies 0.8 Å off the site, and one Cu atom has moved 1.3 Å away from the defect's site. At a charge of −1, it has 2 Tb at 2.21 Å, where S had 1 Cu at 2.21 Å and 3 Tb at 2.73 to 2.82 Å (of which 1 Tb is now 4.01 Å away and 1 Cu is now 3.35 Å away), and lies 0.9 Å off the site, and one Cu atom has moved 1.4 Å away from the defect's site. At a charge of 0 the defect has the localised electron. 31% of its orbital is on one Sn, with 44% in all on four S nearby. The Sn's 4 bonds to S, of 2.38 to 2.42 Å, lengthen by between 0.09 and 0.18 Å.", "The competing phases have Tb only as trivalent, so a real phase with another valence could raise the defect's least cost. These energies put the crystal 1 meV per atom above its competing phases of other formulas, which is within the functional's error, so it is taken as level with them, which narrows the chemical potentials' range or fixes them.", "The following capture's numbers are only for information, and aren't settled, since the energy of one of its two charges isn't. At a charge of 0 the defect can capture a hole from the valence-band top, which frees 1.90 eV. The atoms then move, by 3.3 amu^½ Å in mass-weighted distance, and give 0.64 eV to phonons, so the emission peaks at 1.26 eV. Of that relaxation, 0.13 eV is the correction for the cell's size, mostly for the ions' polarisation beyond it. The motion and its forces are only those within the cell. By the forces that set off that motion, the phonons' mean energy is 30 meV, and so the Huang–Rhys factor is 21. That makes the band 0.33 eV wide at half its height in the cold, and 0.45 eV at 300 K. The two states' parabolas cross 0.62 eV up, which is the classical barrier to capture without light. Any error in HSE06's gap passes into these energies.", "At a charge of 0 the electron is loosely trapped. In our tests such ones came out up to 1.1 eV deeper than in HSE06, so that charge's energy and levels aren't settled. That charge may be the lowest in mid-gap, so the energy there isn't settled.", "These numbers aren't settled, and are only for information. The charges that came out stable are +1, 0 and −1. With the Fermi level at the valence-band top, the formation energy came out at 2.19 eV at a charge of 0. A localised carrier's energy is from an orbital of the distorted cell without it, and moves with its band edge from r²SCAN to HSE06. Counted from the valence-band top, the runs put the level (+1/0) at 1.90 eV and the level (0/−1) at 2.10 eV. In mid-gap the formation energy came out at 1.57 eV.", "Only the nearest neighbours are listed, so longer bonds may be left out. HSE06 often makes so wide a gap too narrow, by a few tenths of an eV or, in the widest, by over 2 eV, so levels may lie further from one edge or both than is given, and one just inside the true gap may be missed. The edges' error also passes into the formation energies of charged states, and of those with a shallow or localised carrier."], "on_the_method": {"known_error": "Twenty donors' levels were 0.15 eV from measured ones on average, but the seven deeper than 0.1 eV were 0.4 off and the worst 1.4; formation energies were 0.5 eV off for Schottky and Frenkel pairs, nearly all in halides, and a like calculation of neutral oxygen vacancies was 0.8 eV off."}}, "run_times": {"this_property": ["Our DFT code, r²SCAN single point (24 atoms, 36 k-points): 23 s on 4 vCPUs (AMD EPYC).", "Our DFT code, HSE06 single point with band energies (24 atoms, 36 k-points, bands at 1 k-point): 4.8 min on 16 vCPUs (AMD EPYC).", "Our DFT code, r²SCAN single point with band energies (24 atoms, 45 k-points, bands at 4 k-points): 35 s on 4 vCPUs (AMD EPYC).", "Our DFT code, r²SCAN DFPT Γ-point phonons, permittivity and Born charges with their ground state (24 atoms, 45 k-points, 288-point k-mesh for the field's response in a reduced basis): 32 min on 16 vCPUs (AMD EPYC).", "pydefect, finite-size charge corrections, 16 runs: 2 to 4 s each on 4 vCPUs (Intel Xeon), summing to 35 s.", "Its runs, timed or not, include those on the perfect crystal, and any on an element, but not those behind its hull of competing phases."]}}